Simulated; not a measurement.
{"series": "Sb on Ti in cubic SrTiO₃", "what_changes": "the dopant's concentration, and with it the shape of its ordered array", "about": "These values are gathered from the members' own records, and the series may have further members that aren't given here. A pair of members is compared in the methods that have both. The methods disagree on it if two put it in opposite orders, each by more than any stated margin, and it's otherwise too close to tell if one is within that margin. Signs are counted likewise. A percentage is null where the mean size is within the margin. Agreement between methods doesn't show that they're right.", "quantities": [{"quantity": "free electrons for each dopant, with holes negative", "methods_and_checks": ["Plane-wave PAW calculations in VASP 6.6.1 (our patched build) of ordered supercells with the undoped lattice, on r²SCAN's structures (with rVV10 in a layered host), with no spin–orbit coupling. Our own script unfolds their bands onto the host's."], "members": [{"member": "3.7% of the Ti sites (6.2×10²⁰ cm⁻³)", "note": "Some starts went lower by distorting the host throughout the cell, and those forms weren't taken.", "r²SCAN": 1.0, "TASK": 1.0, "LAK": 1.0}, {"member": "6.25% of the Ti sites (1.0×10²¹ cm⁻³)", "note": "Some starts went lower by distorting the host throughout the cell, and those forms weren't taken.", "HSE06": 1.0, "r²SCAN": 1.0, "TASK": 1.0, "LAK": 1.0}, {"member": "12.5% of the Ti sites (2.1×10²¹ cm⁻³)", "note": "Some starts went lower by distorting the host throughout the cell, and those forms weren't taken. In HSE06 its effect on the Fermi level is uncertain.", "HSE06": 1.0, "r²SCAN": 1.0, "TASK": 1.0, "LAK": 1.0}], "agreement": {"margin": 0.15, "all methods": {"on_each_member's_sign": {"agree": 3, "disagree": 0}, "on_each_pair's_order": {"agree": 0, "disagree": 0, "too_close_to_tell": 3}}, "TASK against r²SCAN": {"on_each_member's_sign": {"agree": 3, "disagree": 0}, "on_each_pair's_order": {"agree": 0, "disagree": 0, "too_close_to_tell": 3}, "mean_difference": 0.0, "mean_absolute_difference_as_percent_of_the_mean_size": 0.0, "mean_absolute_difference_in_changes_between_members_as_percent_of_their_mean_size": null}, "LAK against r²SCAN": {"on_each_member's_sign": {"agree": 3, "disagree": 0}, "on_each_pair's_order": {"agree": 0, "disagree": 0, "too_close_to_tell": 3}, "mean_difference": 0.0, "mean_absolute_difference_as_percent_of_the_mean_size": 0.0, "mean_absolute_difference_in_changes_between_members_as_percent_of_their_mean_size": null}, "HSE06 against r²SCAN": {"on_each_member's_sign": {"agree": 2, "disagree": 0}, "on_each_pair's_order": {"agree": 0, "disagree": 0, "too_close_to_tell": 1}, "mean_difference": 0.0, "mean_absolute_difference_as_percent_of_the_mean_size": 0.0, "mean_absolute_difference_in_changes_between_members_as_percent_of_their_mean_size": null}}}, {"quantity": "the change in the gap between the host's band edges, at the undoped lattice, in eV", "methods_and_checks": ["Plane-wave PAW calculations in VASP 6.6.1 (our patched build) of ordered supercells with the undoped lattice, on r²SCAN's structures (with rVV10 in a layered host), with no spin–orbit coupling. Our own script unfolds their bands onto the host's. None of these functionals has the carriers' dynamical screening, which narrows a real doped crystal's gap, and only the hybrid has part of their exchange. The gap's narrowing by carriers missed our check: for Si in β-Ga₂O₃ and Zn in GaAs, HSE06 gave only about 12% of that inferred from measurements, and the meta-GGAs about 5%. For 11 isovalent dopants in tetrahedral hosts and In₂O₃, HSE06's change of gap, with the lattice free, always had the measured sign, and a median error of 0.02 eV, or 18% (15 to 34% in the meta-GGAs). It missed our check on the differences between one host's dopants. The array's shape matters. For 147 dopants in two shapes of cell, scaled to one concentration, r²SCAN's change of gap differed by a median of 0.012 eV (28% of it), and for one in ten by over 0.04 eV, or more than its own size. The edges are the host's own, at R and at Γ, and each is the mean of any states that the dopant splits, at one k-point of the cell. Its own states, a split-off one or another valley may lie further into the gap."], "members": [{"member": "3.7% of the Ti sites (6.2×10²⁰ cm⁻³)", "note": "Some starts went lower by distorting the host throughout the cell, and those forms weren't taken.", "r²SCAN": 0.109, "TASK": 0.117, "LAK": 0.11}, {"member": "6.25% of the Ti sites (1.0×10²¹ cm⁻³)", "note": "Some starts went lower by distorting the host throughout the cell, and those forms weren't taken.", "HSE06": 0.164, "r²SCAN": 0.187, "TASK": 0.202, "LAK": 0.187}, {"member": "12.5% of the Ti sites (2.1×10²¹ cm⁻³)", "note": "Some starts went lower by distorting the host throughout the cell, and those forms weren't taken. In HSE06 its effect on the Fermi level is uncertain.", "HSE06": 0.319, "r²SCAN": 0.391, "TASK": 0.421, "LAK": 0.394}], "agreement": {"margin": 0.01, "all methods": {"on_each_member's_sign": {"agree": 3, "disagree": 0}, "on_each_pair's_order": {"agree": 3, "disagree": 0}}, "TASK against r²SCAN": {"on_each_member's_sign": {"agree": 3, "disagree": 0}, "on_each_pair's_order": {"agree": 3, "disagree": 0}, "mean_difference": 0.0177, "mean_absolute_difference_as_percent_of_the_mean_size": 7.7, "mean_absolute_difference_in_changes_between_members_as_percent_of_their_mean_size": 7.8}, "LAK against r²SCAN": {"on_each_member's_sign": {"agree": 3, "disagree": 0}, "on_each_pair's_order": {"agree": 3, "disagree": 0}, "mean_difference": 0.00133, "mean_absolute_difference_as_percent_of_the_mean_size": 0.6, "mean_absolute_difference_in_changes_between_members_as_percent_of_their_mean_size": 1.1}, "HSE06 against r²SCAN": {"on_each_member's_sign": {"agree": 2, "disagree": 0}, "on_each_pair's_order": {"agree": 1, "disagree": 0}, "mean_difference": -0.0475, "mean_absolute_difference_as_percent_of_the_mean_size": 16.4, "mean_absolute_difference_in_changes_between_members_as_percent_of_their_mean_size": 24.0}}}, {"quantity": "the change in the gap once the lattice is free, in eV", "methods_and_checks": ["Plane-wave PAW calculations in VASP 6.6.1 (our patched build) of ordered supercells with the undoped lattice, on r²SCAN's structures (with rVV10 in a layered host), with no spin–orbit coupling. Our own script unfolds their bands onto the host's. None of these functionals has the carriers' dynamical screening, which narrows a real doped crystal's gap, and only the hybrid has part of their exchange. The gap's narrowing by carriers missed our check: for Si in β-Ga₂O₃ and Zn in GaAs, HSE06 gave only about 12% of that inferred from measurements, and the meta-GGAs about 5%. For 11 isovalent dopants in tetrahedral hosts and In₂O₃, HSE06's change of gap, with the lattice free, always had the measured sign, and a median error of 0.02 eV, or 18% (15 to 34% in the meta-GGAs). It missed our check on the differences between one host's dopants. The array's shape matters. For 147 dopants in two shapes of cell, scaled to one concentration, r²SCAN's change of gap differed by a median of 0.012 eV (28% of it), and for one in ten by over 0.04 eV, or more than its own size. The edges are the host's own, at R and at Γ, and each is the mean of any states that the dopant splits, at one k-point of the cell. Its own states, a split-off one or another valley may lie further into the gap. To that is added the undoped host's change of gap, in r²SCAN, under the strain that would free the doped cell."], "members": [{"member": "3.7% of the Ti sites (6.2×10²⁰ cm⁻³)", "note": "Some starts went lower by distorting the host throughout the cell, and those forms weren't taken.", "r²SCAN": 0.101, "TASK": 0.109, "LAK": 0.102}, {"member": "6.25% of the Ti sites (1.0×10²¹ cm⁻³)", "note": "Some starts went lower by distorting the host throughout the cell, and those forms weren't taken.", "HSE06": 0.15, "r²SCAN": 0.173, "TASK": 0.189, "LAK": 0.174}, {"member": "12.5% of the Ti sites (2.1×10²¹ cm⁻³)", "note": "Some starts went lower by distorting the host throughout the cell, and those forms weren't taken. In HSE06 its effect on the Fermi level is uncertain.", "HSE06": 0.292, "r²SCAN": 0.364, "TASK": 0.394, "LAK": 0.368}], "agreement": {"margin": 0.01, "all methods": {"on_each_member's_sign": {"agree": 3, "disagree": 0}, "on_each_pair's_order": {"agree": 3, "disagree": 0}}, "TASK against r²SCAN": {"on_each_member's_sign": {"agree": 3, "disagree": 0}, "on_each_pair's_order": {"agree": 3, "disagree": 0}, "mean_difference": 0.018, "mean_absolute_difference_as_percent_of_the_mean_size": 8.5, "mean_absolute_difference_in_changes_between_members_as_percent_of_their_mean_size": 8.4}, "LAK against r²SCAN": {"on_each_member's_sign": {"agree": 3, "disagree": 0}, "on_each_pair's_order": {"agree": 3, "disagree": 0}, "mean_difference": 0.002, "mean_absolute_difference_as_percent_of_the_mean_size": 0.9, "mean_absolute_difference_in_changes_between_members_as_percent_of_their_mean_size": 1.1}, "HSE06 against r²SCAN": {"on_each_member's_sign": {"agree": 2, "disagree": 0}, "on_each_pair's_order": {"agree": 1, "disagree": 0}, "mean_difference": -0.0475, "mean_absolute_difference_as_percent_of_the_mean_size": 17.7, "mean_absolute_difference_in_changes_between_members_as_percent_of_their_mean_size": 25.7}}}, {"quantity": "the Fermi level's depth into the conduction band, in eV", "methods_and_checks": ["Plane-wave PAW calculations in VASP 6.6.1 (our patched build) of ordered supercells with the undoped lattice, on r²SCAN's structures (with rVV10 in a layered host), with no spin–orbit coupling. Our own script unfolds their bands onto the host's. The rise of the absorption edge, or of the Fermi level over the valence edge, missed our check: for 10 donors in oxides and GaN, HSE06's was always above the measured one, by a median of 0.24 eV, or 82%, and the meta-GGAs' by 0.23 to 0.29 eV. It had the right order in 39 of the 41 pairs of one lab's samples that differ by over 0.05 eV. Between two shapes of cell, for 120 donors and acceptors in r²SCAN, the dopant's effect on the Fermi level differed by a median of 0.006 eV (2% of its depth), and for one in ten by over 0.04 eV (9%). Its effect on the mass differed by under 4% of the mass for nine in ten."], "members": [{"member": "3.7% of the Ti sites (6.2×10²⁰ cm⁻³)", "note": "Some starts went lower by distorting the host throughout the cell, and those forms weren't taken.", "r²SCAN": 0.108, "TASK": 0.099, "LAK": 0.105}, {"member": "6.25% of the Ti sites (1.0×10²¹ cm⁻³)", "note": "Some starts went lower by distorting the host throughout the cell, and those forms weren't taken.", "HSE06": 0.179, "r²SCAN": 0.152, "TASK": 0.142, "LAK": 0.148}, {"member": "12.5% of the Ti sites (2.1×10²¹ cm⁻³)", "note": "Some starts went lower by distorting the host throughout the cell, and those forms weren't taken. In HSE06 its effect on the Fermi level is uncertain.", "HSE06": 0.356}], "agreement": {"margin": 0.03, "all methods": {"on_each_member's_sign": {"agree": 2, "disagree": 0}, "on_each_pair's_order": {"agree": 1, "disagree": 0}}, "TASK against r²SCAN": {"on_each_member's_sign": {"agree": 2, "disagree": 0}, "on_each_pair's_order": {"agree": 1, "disagree": 0}, "mean_difference": -0.0095, "mean_absolute_difference_as_percent_of_the_mean_size": 7.3, "mean_absolute_difference_in_changes_between_members_as_percent_of_their_mean_size": 2.3}, "LAK against r²SCAN": {"on_each_member's_sign": {"agree": 2, "disagree": 0}, "on_each_pair's_order": {"agree": 1, "disagree": 0}, "mean_difference": -0.0035, "mean_absolute_difference_as_percent_of_the_mean_size": 2.7, "mean_absolute_difference_in_changes_between_members_as_percent_of_their_mean_size": 2.3}}}, {"quantity": "the electrons' optical mass, in free electron masses", "methods_and_checks": ["Plane-wave PAW calculations in VASP 6.6.1 (our patched build) of ordered supercells with the undoped lattice, on r²SCAN's structures (with rVV10 in a layered host), with no spin–orbit coupling. Our own script unfolds their bands onto the host's. The masses missed our check against measured plasma energies: for 10 pairs of host and dopant, HSE06's median error was 32%, and the meta-GGAs' 19 to 34%. In HSE06, Mo in In₂O₃ got no mass, and counts as a miss. P in Ge was within 1%, Sn in In₂O₃ about 10% too light, C in GaAs 45% too heavy, and Nb in SrTiO₃ 65% too light. Two labs' masses for Al in ZnO themselves differ by a factor of 1.8. Between two shapes of cell, for 120 donors and acceptors in r²SCAN, the dopant's effect on the Fermi level differed by a median of 0.006 eV (2% of its depth), and for one in ten by over 0.04 eV (9%). Its effect on the mass differed by under 4% of the mass for nine in ten."], "members": [{"member": "3.7% of the Ti sites (6.2×10²⁰ cm⁻³)", "note": "Some starts went lower by distorting the host throughout the cell, and those forms weren't taken.", "r²SCAN": 0.726, "TASK": 0.75, "LAK": 0.76}, {"member": "6.25% of the Ti sites (1.0×10²¹ cm⁻³)", "note": "Some starts went lower by distorting the host throughout the cell, and those forms weren't taken.", "HSE06": 0.706, "r²SCAN": 0.769, "TASK": 0.791, "LAK": 0.803}, {"member": "12.5% of the Ti sites (2.1×10²¹ cm⁻³)", "note": "Some starts went lower by distorting the host throughout the cell, and those forms weren't taken. In HSE06 its effect on the Fermi level is uncertain.", "HSE06": 0.781}], "agreement": {"margin": 0.06, "all methods": {"on_each_member's_sign": {"agree": 2, "disagree": 0}, "on_each_pair's_order": {"agree": 0, "disagree": 0, "too_close_to_tell": 1}}, "TASK against r²SCAN": {"on_each_member's_sign": {"agree": 2, "disagree": 0}, "on_each_pair's_order": {"agree": 0, "disagree": 0, "too_close_to_tell": 1}, "mean_difference": 0.023, "mean_absolute_difference_as_percent_of_the_mean_size": 3.1, "mean_absolute_difference_in_changes_between_members_as_percent_of_their_mean_size": null}, "LAK against r²SCAN": {"on_each_member's_sign": {"agree": 2, "disagree": 0}, "on_each_pair's_order": {"agree": 0, "disagree": 0, "too_close_to_tell": 1}, "mean_difference": 0.034, "mean_absolute_difference_as_percent_of_the_mean_size": 4.5, "mean_absolute_difference_in_changes_between_members_as_percent_of_their_mean_size": null}}}, {"quantity": "the electrons' optical mass over that of the undoped host's rigid bands with as many, less one, in %", "methods_and_checks": ["Plane-wave PAW calculations in VASP 6.6.1 (our patched build) of ordered supercells with the undoped lattice, on r²SCAN's structures (with rVV10 in a layered host), with no spin–orbit coupling. Our own script unfolds their bands onto the host's. Between two shapes of cell, for 120 donors and acceptors in r²SCAN, the dopant's effect on the Fermi level differed by a median of 0.006 eV (2% of its depth), and for one in ten by over 0.04 eV (9%). Its effect on the mass differed by under 4% of the mass for nine in ten."], "members": [{"member": "3.7% of the Ti sites (6.2×10²⁰ cm⁻³)", "note": "Some starts went lower by distorting the host throughout the cell, and those forms weren't taken.", "r²SCAN": 2.0, "TASK": 1.0, "LAK": 2.0}, {"member": "6.25% of the Ti sites (1.0×10²¹ cm⁻³)", "note": "Some starts went lower by distorting the host throughout the cell, and those forms weren't taken.", "HSE06": 2.0, "r²SCAN": 5.0, "TASK": 5.0, "LAK": 5.0}, {"member": "12.5% of the Ti sites (2.1×10²¹ cm⁻³)", "note": "Some starts went lower by distorting the host throughout the cell, and those forms weren't taken. In HSE06 its effect on the Fermi level is uncertain.", "HSE06": 7.0}], "agreement": {"margin": 8.0, "all methods": {"on_each_member's_sign": {"agree": 0, "disagree": 0, "too_close_to_tell": 2}, "on_each_pair's_order": {"agree": 0, "disagree": 0, "too_close_to_tell": 1}}, "TASK against r²SCAN": {"on_each_member's_sign": {"agree": 0, "disagree": 0, "too_close_to_tell": 2}, "on_each_pair's_order": {"agree": 0, "disagree": 0, "too_close_to_tell": 1}, "mean_difference": -0.5, "mean_absolute_difference_as_percent_of_the_mean_size": null, "mean_absolute_difference_in_changes_between_members_as_percent_of_their_mean_size": null}, "LAK against r²SCAN": {"on_each_member's_sign": {"agree": 0, "disagree": 0, "too_close_to_tell": 2}, "on_each_pair's_order": {"agree": 0, "disagree": 0, "too_close_to_tell": 1}, "mean_difference": 0.0, "mean_absolute_difference_as_percent_of_the_mean_size": null, "mean_absolute_difference_in_changes_between_members_as_percent_of_their_mean_size": null}}}, {"quantity": "the lattice's mean linear strain over the dopants' density, in Å³", "methods_and_checks": ["r²SCAN in VASP 6.6.1 (our patched build): the stress of an ordered supercell, relaxed at the undoped lattice, over the host's stiffness. Against measured lattices, for 17 dopants in Si, Ge, diamond, GaAs, GaSb and two oxides, the median error in the strain over the dopants' density was 0.25 Å³, or 9%, with every sign right, which passed our check. In those oxides, Nb's in SrTiO₃ was 1% too large, and Sn's in In₂O₃ 37% too small. It has no layered host."], "members": [{"member": "3.7% of the Ti sites (6.2×10²⁰ cm⁻³)", "note": "Some starts went lower by distorting the host throughout the cell, and those forms weren't taken.", "r²SCAN": 1.84}, {"member": "6.25% of the Ti sites (1.0×10²¹ cm⁻³)", "note": "Some starts went lower by distorting the host throughout the cell, and those forms weren't taken.", "r²SCAN": 1.87}, {"member": "12.5% of the Ti sites (2.1×10²¹ cm⁻³)", "note": "Some starts went lower by distorting the host throughout the cell, and those forms weren't taken. In HSE06 its effect on the Fermi level is uncertain.", "r²SCAN": 1.88}]}]}